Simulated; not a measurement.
{"material": "TiZn₂ on 4H-SiC(0001)", "family": "contacts to silicon carbide", "design": {"semiconductor": "4H-SiC", "face": "(0001)", "contact": "TiZn2"}, "name": "TiZn₂ on 4H-SiC(0001)", "semiconductor": "4H-SiC", "semiconductor_face": "(0001)", "contact": "TiZn2", "contact_structure": "relaxed from COD 1527930", "contact_space_group": "P6_3/mmc", "spin": "none, so any magnetic order is left out", "terminating_element": null, "segregated_element": null, "method": "Periodic cells of alternating semiconductor and contact, each with two interfaces and its own orientation of the contact, which takes the strain. The learned potential PET-MAD chose each cell's endings and arrangement. Our DFT code then relaxed all but the semiconductor's middle in r²SCAN (PAW, 480 eV). A barrier joins r²SCAN's Fermi level to the bulk's HSE06 band edges through the electrostatic potential in that middle, with spin–orbit coupling in the valence edge. It is the named face's, and the interface energy is the mean of that face's and the opposite one's. The interface energy is against the bulk semiconductor and the strained contact, whose strain energy is the learned potential's, at the chemical potentials given, which are in the middle of any range that is left free, and against the pure element for any added atoms. That with no reservoir has each cell at the potentials that favour it least, of those that the two crystals allow. A relaxation has settled once its forces are under 0.12 eV/Å and the next step promises under 0.03 eV, or once they are under 0.35 eV/Å and two steps have gained under 0.03 eV.", "check_against_measurements": {"summary": "This method failed its comparison with measurements on such contacts. Against 8 published barriers of cleanly laid or reacted contacts on bare 6H-SiC, it was 0.39 eV off (root mean square), and 0.18 eV too high on average. Seven more, on oxygen-covered 3C-SiC, were 0.71 eV too low. Over all 15, the difference between two contacts was 0.51 eV off, which is worse than the 0.41 eV of predicting none, and had the right sign in only 12 of 23 pairs that differ by 0.2 eV or more. Most compounds, and interface energies, are unchecked. The calculated gaps are 0.11 to 0.14 eV under the measured ones in Hara's thesis (Kyoto University). So these values are this method's, and aren't known to be a real contact's.", "properties": {}}, "notes": ["with one cell, the barrier is that of the arrangement found, and another search could give a different one", "on this polar face the barrier is rough, as the potential's slope in the semiconductor's middle is followed in a straight line to the face", "every interface is clean and at 0 K; the search lets the outer 3 to 4 Å of each crystal mix, which for a reactive metal can take up most or all of the contact, as that may be only 11 Å thick", "the search is short and can miss the lowest arrangement, and the barriers have no image lowering or band bending", "the k-mesh is shifted to leave out the zone's centre, so states at a band's very edge aren't sampled; a negative barrier means that the Fermi level lies in the band, and its size is rough", "VASP supplied the band edges' small steps from the k-mesh to the true extrema, and the spin–orbit shift", "the search could add or remove outer atoms, so the element that meets the contact needn't be the one that usually ends this face"], "electron_barrier_eV": 0.95, "hole_barrier_eV": 2.19, "hse06_band_gap_eV": 3.14, "interface_energy_J_per_m2": 0.67, "interface_energy_with_no_reservoir_J_per_m2": 1.0, "values_are": "means over the cells", "cells_without_a_result": 0, "barrier_standard_error_eV": 0.27, "barrier_standard_error_is": "from the 0.27 eV by which such a contact's cells usually scatter", "chemical_potentials_against_the_elements_eV": {"Si": -0.36, "C": -0.36, "Ti": -0.33, "Zn": -0.17}, "cells": [{"contact_face": "(0001)", "contact_strains_percent": [6.4, 6.4], "area_angstrom2": 24.6, "formula": "C27Si27Ti11Zn16", "electron_barrier_eV": 0.95, "hole_barrier_eV": 2.19, "interface_energy_J_per_m2": 0.67, "rough_electron_barrier_at_the_opposite_face_eV": 0.47, "k_mesh": [6, 6, 1], "largest_force_eV_per_angstrom": 0.096, "relaxation_settled": true, "thickest_mixed_layer_angstrom": 0.0, "contact_atoms": 27, "contact_atoms_over_3.6_angstrom_from_the_semiconductors": 21, "structure_from_the_learned_potential": {"lattice_angstrom": [[0.0, 5.327, 0.0], [-4.614, -2.664, 0.0], [1.53, -0.885, 39.964]], "species": ["Zn", "Zn", "Zn", "Ti", "Ti", "Ti", "C", "C", "C", "Si", "Si", "Si", "C", "C", "C", "Si", "Si", "Si", "C", "C", "C", "Si", "Si", "Si", "C", "C", "C", "Si", "Si", "Si", "C", "C", "C", "Si", "Si", "Si", "C", "C", "C", "Si", "Si", "Si", "C", "C", "C", "Si", "Si", "Si", "C", "C", "C", "Si", "Si", "Si", "C", "C", "C", "Si", "Si", "Si", "Ti", "Zn", "Ti", "Zn", "Zn", "Zn", "Ti", "Zn", "Ti", "Zn", "Zn", "Zn", "Ti", "Zn", "Ti", "Zn", "Zn", "Zn", "Ti", "Zn", "Ti"], "cartesian_positions_angstrom": [[-0.762, 2.171, -13.994], [-0.799, -0.426, -13.994], [-3.034, 0.902, -13.993], [-3.076, 3.548, -12.25], [-4.612, 0.884, -11.799], [-1.536, 0.884, -11.798], [-3.075, -0.002, -10.413], [-1.54, 2.662, -10.414], [-4.615, 2.662, -10.412], [-3.076, 1.808, -9.743], [-4.582, -0.907, -9.743], [-1.568, 4.419, -9.743], [-4.615, -0.89, -7.873], [-1.538, 4.437, -7.873], [-3.077, 1.773, -7.873], [-1.538, 0.885, -7.235], [-4.614, 0.886, -7.235], [-3.076, 3.549, -7.229], [-1.538, 0.887, -5.354], [-3.076, -1.776, -5.353], [-4.613, 0.887, -5.355], [-4.614, -0.888, -4.718], [-1.538, 4.439, -4.718], [-3.076, 1.775, -4.718], [-4.614, -0.888, -2.836], [-1.538, 4.44, -2.836], [-3.076, 1.776, -2.836], [-3.076, 0.0, -2.205], [0.0, 0.0, -2.205], [-1.538, 2.664, -2.205], [-3.076, 0.0, -0.312], [0.0, 0.0, -0.312], [-1.538, 2.664, -0.312], [-4.614, -0.888, 0.312], [-1.538, 4.44, 0.312], [-3.076, 1.776, 0.312], [-4.614, -0.888, 2.199], [-1.538, 4.44, 2.199], [-3.076, 1.776, 2.199], [-1.538, 0.888, 2.83], [-3.076, -1.776, 2.83], [-4.614, 0.888, 2.83], [-1.538, 0.888, 4.73], [-3.076, -1.773, 4.73], [-4.612, 0.889, 4.73], [-4.616, -0.888, 5.348], [-1.535, 4.438, 5.348], [-3.074, 1.78, 5.347], [-3.074, 1.783, 7.246], [-1.533, 4.438, 7.246], [-0.004, 1.776, 7.246], [-3.075, 0.002, 7.847], [-4.613, 2.666, 7.867], [-1.537, 2.666, 7.884], [-3.076, 0.003, 9.725], [-4.616, 2.666, 9.784], [-1.54, 2.664, 9.802], [-4.586, -0.893, 10.394], [-3.099, 1.757, 10.395], [-1.546, -0.858, 10.395], [-1.534, 2.666, 12.227], [-3.07, 0.006, 12.453], [-4.612, 2.667, 12.504], [-0.056, 2.689, 14.454], [-2.254, 1.37, 14.456], [-2.298, 3.932, 14.456], [-4.614, 2.66, 15.709], [-3.074, 0.001, 16.349], [-1.536, 2.663, 16.878], [-3.884, 1.405, 18.25], [-3.884, -1.405, 18.25], [-1.452, -0.0, 18.251], [-1.541, 2.66, 19.701], [-3.075, -0.003, 20.2], [-4.612, 2.658, 20.693], [-2.265, 1.4, 22.144], [-0.084, 2.662, 22.144], [-2.269, 3.919, 22.146], [-4.618, 2.655, 23.527], [-3.078, -0.001, 24.05], [-1.538, 2.659, 24.661]]}, "structure_relaxed_in_r2scan": {"lattice_angstrom": [[0.0, 5.327, 0.0], [-4.614, -2.664, 0.0], [1.536, -0.888, 39.95]], "species": ["Zn", "Zn", "Zn", "Ti", "Ti", "Ti", "C", "C", "C", "Si", "Si", "Si", "C", "C", "C", "Si", "Si", "Si", "C", "C", "C", "Si", "Si", "Si", "C", "C", "C", "Si", "Si", "Si", "C", "C", "C", "Si", "Si", "Si", "C", "C", "C", "Si", "Si", "Si", "C", "C", "C", "Si", "Si", "Si", "C", "C", "C", "Si", "Si", "Si", "C", "C", "C", "Si", "Si", "Si", "Ti", "Zn", "Ti", "Zn", "Zn", "Zn", "Ti", "Zn", "Ti", "Zn", "Zn", "Zn", "Ti", "Zn", "Ti", "Zn", "Zn", "Zn", "Ti", "Zn", "Ti"], "cartesian_positions_angstrom": [[-0.737, 2.163, -13.965], [-0.828, -0.434, -13.961], [-3.035, 0.953, -13.961], [-3.079, 3.544, -12.124], [-4.611, 0.886, -11.776], [-1.537, 0.886, -11.764], [-3.074, -0.009, -10.394], [-1.543, 2.664, -10.394], [-4.608, 2.666, -10.393], [-3.076, 1.806, -9.752], [-4.583, -0.905, -9.752], [-1.564, 4.419, -9.752], [-4.614, -0.889, -7.873], [-1.536, 4.438, -7.873], [-3.075, 1.772, -7.873], [-1.537, 0.886, -7.242], [-4.613, 0.886, -7.242], [-3.075, 3.55, -7.239], [-1.538, 0.887, -5.35], [-3.076, -1.776, -5.349], [-4.613, 0.887, -5.35], [-4.614, -0.888, -4.721], [-1.537, 4.439, -4.721], [-3.076, 1.775, -4.721], [-4.614, -0.888, -2.836], [-1.538, 4.44, -2.836], [-3.076, 1.776, -2.836], [-3.076, 0.0, -2.205], [0.0, 0.0, -2.205], [-1.538, 2.664, -2.205], [-3.076, 0.0, -0.312], [0.0, 0.0, -0.312], [-1.538, 2.664, -0.312], [-4.614, -0.888, 0.312], [-1.538, 4.44, 0.312], [-3.076, 1.776, 0.312], [-4.614, -0.888, 2.199], [-1.538, 4.44, 2.199], [-3.076, 1.776, 2.199], [-1.538, 0.888, 2.83], [-3.076, -1.776, 2.83], [-4.614, 0.888, 2.83], [-1.54, 0.885, 4.723], [-3.077, -1.774, 4.723], [-4.612, 0.887, 4.723], [-4.62, -0.889, 5.347], [-1.535, 4.434, 5.347], [-3.074, 1.781, 5.346], [-3.072, 1.784, 7.235], [-1.532, 4.432, 7.236], [-0.009, 1.775, 7.236], [-3.076, 0.0, 7.834], [-4.613, 2.664, 7.865], [-1.538, 2.664, 7.897], [-3.075, 0.0, 9.685], [-4.613, 2.664, 9.768], [-1.538, 2.665, 9.821], [-4.561, -0.894, 10.404], [-3.108, 1.734, 10.406], [-1.556, -0.838, 10.403], [-1.529, 2.671, 12.21], [-3.088, 0.004, 12.482], [-4.618, 2.653, 12.42], [-0.065, 2.695, 14.501], [-2.248, 1.363, 14.492], [-2.32, 3.919, 14.492], [-4.626, 2.657, 15.757], [-3.076, -0.004, 16.38], [-1.536, 2.665, 16.943], [-3.882, 1.398, 18.288], [-3.886, -1.401, 18.295], [-1.462, -0.004, 18.289], [-1.538, 2.663, 19.682], [-3.075, 0.001, 20.228], [-4.608, 2.666, 20.775], [-2.266, 1.406, 22.16], [-0.079, 2.662, 22.169], [-2.267, 3.929, 22.169], [-4.62, 2.658, 23.571], [-3.072, 0.009, 24.072], [-1.538, 2.677, 24.74]]}}], "notes_on_the_results": {"notes": ["the search could add or remove atoms at the chemical potentials given, as if from a reservoir, and the interface energy includes what that gained; had the two crystals been their only source, with pure elements left over, the same cells would give 1.00 J/m², or less if those elements reacted in turn"]}, "run_times": ["structure search with the learned potential PET-MAD, 2 runs (81 to 185 atoms): 354 to 840 s each on 16 vCPUs (Intel Xeon).", "r²SCAN relaxation in our DFT code (81 atoms): 117 s on 16 vCPUs (AMD EPYC).", "r²SCAN single point in our DFT code (81 atoms): 611 s on 16 vCPUs (Intel Xeon)."]}